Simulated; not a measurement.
{"formula": "C28H22N8O6", "space_group": "P-1", "property": "spin–orbit splittings at the band edges", "method": {"name": "r²SCAN with spin–orbit coupling", "program": "dft", "known_error": "In our tests on 11 semiconductors with no atom heavier than tellurium, r²SCAN's split-off energies were typically 5% under the measured ones (in Carrier and Wei, arXiv:cond-mat/0403409), while its gaps are usually too narrow, and its spin splittings have had only one test against measurement (Sakano et al., arXiv:1205.3005)."}, "notes": ["The bands, and so the gap, were made self-consistent with spin–orbit coupling, with no atom moved.", "The crystal has an inversion, which with time reversal keeps every level twofold, so no band's spins are split.", "Coordinates of k are in the reciprocal axes of the conventional cell.", "The remaining notes are on the crystal's structure and ground state.", "In a crystal of molecules, the gap in r²SCAN+rVV10 was typically 35 to 45% narrower than by G₀W₀ in our tests."], "structure": {"cell": {"a": 6.309, "b": 9.444, "c": 10.493, "alpha": 96.9, "beta": 102.48, "gamma": 95.67}, "sites": [["C", "2i", 0.0513, 0.3947, 0.3738], ["C", "2i", 0.0796, 0.1792, 0.4717], ["C", "2i", 0.0983, 0.1239, 0.8109], ["C", "2i", 0.1209, 0.8542, 0.2224], ["C", "2i", 0.1474, 0.9966, 0.857], ["C", "2i", 0.1551, 0.5195, 0.333], ["C", "2i", 0.181, 0.3014, 0.4377], ["C", "2i", 0.1756, 0.6355, 0.6485], ["C", "2i", 0.1863, 0.7224, 0.2667], ["C", "2i", 0.2161, 0.0852, 0.1646], ["C", "2i", 0.2601, 0.7606, 0.6102], ["C", "2i", 0.2814, 0.9615, 0.2103], ["C", "2i", 0.313, 0.6478, 0.9662], ["C", "2i", 0.3779, 0.4999, 0.9769], ["H", "2i", 0.0629, 0.7493, 0.9193], ["H", "2i", 0.1752, 0.1027, 0.5196], ["H", "2i", 0.2293, 0.2035, 0.8038], ["H", "2i", 0.285, 0.5643, 0.6929], ["H", "2i", 0.3153, 0.9753, 0.8881], ["H", "2i", 0.3182, 0.4365, 0.8789], ["H", "2i", 0.3344, 0.17, 0.1505], ["H", "2i", 0.3572, 0.3265, 0.4626], ["H", "2i", 0.2865, 0.4485, 0.04], ["H", "2i", 0.4359, 0.7886, 0.6276], ["H", "2i", 0.4526, 0.9472, 0.2365], ["O", "2i", 0.0359, 0.6246, 0.2935], ["O", "2i", 0.0985, 0.6488, 0.9417], ["O", "2i", 0.4429, 0.7555, 0.9754], ["N", "2i", 0.0054, 0.1058, 0.1311], ["N", "2i", 0.1381, 0.8532, 0.5525], ["N", "2i", 0.3595, 0.5486, 0.3289], ["N", "2i", 0.38, 0.6806, 0.2861]], "relaxed_in": "r²SCAN+rVV10", "starting_structure": "a measured one from the Crystallography Open Database"}, "values": {"r²SCAN_gap_without_the_coupling_eV": 3.05, "r²SCAN_gap_with_the_coupling_eV": 3.05, "valence_top_at": "zone-boundary point k = (0.5, 0, 0)", "conduction_bottom_at": "near k = (0.08, 0.21, −0.17)", "valence_spin_splitting_meV": 0, "valence_spin_splitting_coefficient_α_eV_Å": 0, "conduction_spin_splitting_meV": 0, "conduction_spin_splitting_coefficient_α_eV_Å": 0}, "ground_state": {"method": "r²SCAN+rVV10", "program": "dft", "energy_above_hull_meV_per_atom": 260, "magnetic_order": "none"}, "notes_on_the_results": {"notes": ["Without the coupling, neither edge is a threefold level that lies clear of the other bands, so no split-off energy is given.", "The remaining notes are on the crystal's structure and ground state.", "Its volume ends 8% smaller than in the measured structure from which it began. The calculation leaves out thermal and zero-point expansion."]}, "run_times": {"this_property": ["r²SCAN single point, 2 runs (64 atoms): 14 s (16 k-points) and 24 s (72 k-points) on 16 vCPUs (Intel Xeon).", "r²SCAN single point with band energies, 3 runs (64 atoms, 16 k-points): from 17 s (bands at 15 k-points) to 43 s (bands at 76 k-points) on 16 vCPUs (Intel Xeon), summing to 94 s.", "r²SCAN+SOC single point with band energies (64 atoms, 16 k-points, with a search for the band edges over many further k-points): 29 s on 16 vCPUs (Intel Xeon).", "Together these used 43 vCPU-minutes."]}}